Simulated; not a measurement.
{"property": "adsorption energy", "adsorbate": "SiMeCl3", "adsorbate_name": "trichloro(methyl)silane", "adsorbate_formula": "CH3Cl3Si", "surface": "Ru(0001), with a full layer of H in fcc hollows", "series": ["Adsorption of the methylchlorosilanes on Ru(0001), with a full layer of H in fcc hollows, changing the number of Cl", "Adsorption of SiMeCl3 on Ru(0001), changing how the surface is ended"], "definition": "The energy of the slab with one adsorbate, less those of the relaxed clean slab and the free adsorbate, so that a negative one means binding. It has no zero-point, thermal or spin–orbit term.", "method": "Plane-wave PAW DFT, with a dipole correction and Gaussian smearing of 0.2 eV, extrapolated to none. r²SCAN+rVV10 relaxed the slabs at a cutoff of 570 eV with a shifted 2×2 mesh, and their energies are single points with a shifted 3×3 mesh. rev-vdW-DF2 and vdW-DF2 each relaxed the lowest structure and its references again, with no search of its own (so a looser form may be lower in it) and with the slab scaled to its own lattice, at 510 eV (570 for vdW-DF2). The free adsorbate is in a box, at Γ with 0.01 eV of smearing. The DFT code's cutoffs are the middle of a smooth edge, and its single points have its search for lower electronic states. The slab's runs have no spin.", "slab": "The slab was cut from the bulk crystal, with 4 atomic layers. The lowest 2 are held at the bulk's places. Its cell has 64 Ru and 16 H, and one adsorbate on one side, which is 0.99 per nm².", "search": "The learned potential PET-MAD with D3 and another learned potential proposed poses from 240 starts and 48 further moves. DFT took a few steps in 10 trials, and went on to relax 4. The search was for the whole molecule, and didn't look for its reactions, whose products may lie much lower. Starts were put in contact, so a barrier may lie between the gas and a structure here.", "known_errors": "This sort of face wasn't checked against measurements. On others r²SCAN+rVV10 mostly bound small adsorbates too strongly, with mean errors of 23% for atoms, radicals and CO on bare metals, 31% for other molecules there and 41% on bare conducting compounds. Against the RPA on its own structures, on Cu, Ru, Mo and TiN, r²SCAN+rVV10 bound molecules more strongly by 0.42 eV on average (44%, in 38 cases), and atoms and radicals by 0.45 eV (12%, in 17). rev-vdW-DF2 did so by 21% and 13%. In 70 random cases, two searches that were at least as thorough as this one differed by over 0.05 eV in five (by up to 1.2 eV, or about 50%), and in a sixth only one of them found a minimum with the molecule whole. So a lower structure is missed in a few per cent or more. In 25 cases, 1.3 to 2 times the area moved the energy by 0.02 eV on average (1%), and 0.19 at most. On ten metallic faces two more held layers moved CO's and O's energies by 0.06 eV on average (2%), and by 0.13 at most.", "adsorption_energy_eV": {"r²SCAN+rVV10": -0.44, "rev-vdW-DF2": -0.37, "vdW-DF2": -0.38}, "agreement": "The 3 functionals agree on the sign. They span 0.07 eV, or 16% of r²SCAN+rVV10's value.", "in_r²SCAN+rVV10": {"geometry": {"about": "A bond here is a distance within 0.4 Å of the sum of two covalent radii, or 0.3 Å with H.", "binding": "No atom of it is within bonding distance of the surface, and it has no ordinary hydrogen bond.", "pair_that_comes_nearest_to_a_bond_ang": {"adsorbate H to surface Ru": 3.08}, "height_of_its_lowest_Cl_over_the_outermost_Ru_ang": 3.85, "its_most_changed_bonds_free_and_adsorbed_ang": {"Si–Cl": [[2.039, 2.044], [2.04, 2.044], [2.04, 2.038]], "Si–C": [[1.838, 1.835]], "C–H": [[1.091, 1.092], [1.091, 1.091], [1.091, 1.091]]}, "largest_move_in_the_slab_but_for_H_ang": {"Ru": 0.0}, "shortest_distance_to_its_periodic_images_ang": 6.8}, "parts_of_the_energy_eV": {"straining_the_slab": 0.0, "straining_the_adsorbate": 0.0, "joining_the_two_in_those_shapes": -0.44}, "rVV10's_term_within_the_whole_eV": -0.35, "bader_charges_e": {"net_on_the_adsorbate's_atoms": -0.02}, "dipole_of_the_free_adsorbate_debye": 1.95, "work_function_clean_and_covered_eV": [5.08, 5.13], "d_band_centre_of_the_clean_site_from_the_fermi_level_eV": {"Ru": -1.82}, "structure": {"about": "In Å, from the slab's nearest atom, with z along the outward normal.", "cell_ang": [[10.788, 0.0, 0.0], [-5.394, 9.343, 0.0], [0.0, 0.0, 28.0]], "adsorbate": ["Si 2.80 1.62 3.58", "C 1.25 0.74 3.14", "H 0.39 1.28 3.54", "H 1.27 -0.27 3.54", "H 1.16 0.69 2.05", "Cl 2.80 3.52 2.82", "Cl 4.43 0.64 2.82", "Cl 3.02 1.74 5.60"], "nearest_atoms_of_the_slab": ["H 0.00 0.00 0.00", "H 1.34 2.33 0.00", "H 2.69 0.00 0.00", "H 2.70 4.69 0.00", "H 5.41 -0.01 0.00", "Ru 1.35 0.78 -1.03", "H 4.06 2.34 0.00", "H -1.34 2.34 0.01", "H 1.35 -2.33 0.01", "Ru 4.05 0.78 -1.03", "Ru 2.70 3.12 -1.03"]}}, "as_the_other_functionals_relaxed_it": {"rev-vdW-DF2": {"lattice_longer_by_percent": 0.5, "distance_from_its_H_to_Ru_ang": 3.16}, "vdW-DF2": {"lattice_longer_by_percent": 3.6, "distance_from_its_H_to_Ru_ang": 3.25}}, "orbital_levels_from_the_vacuum_eV": {"about": "An empty level within 1.2 eV of the vacuum is left out.", "r²SCAN+rVV10": {"free_adsorbate": {"highest_filled": -8.11}}}, "runs_below": "They are those on the slab with its adsorbate, and any that ran out of memory. The references' had like inputs, and are left out with their warnings. The first steps were stopped after six on purpose, which the DFT code can call a failure.", "run_times": ["relaxations with a learned potential, and not DFT (88 atoms): 23 s on one shared H100.", "search for poses with the learned potential PET-MAD-S 1.6.0 and D3 (88 atoms): 1,220 s on 16 vCPUs (AMD EPYC).", "r²SCAN+rVV10 first steps from several poses in the DFT code, 3 runs (88 atoms): 578 to 2,080 s each on 8 vCPUs (AMD EPYC, Intel Xeon).", "r²SCAN+rVV10 relaxation, 4 runs (88 atoms): 92 to 237 s each on 8 vCPUs (AMD EPYC, Intel Xeon).", "r²SCAN+rVV10 single point, 4 runs (88 atoms): 357 to 1,256 s each on 8 vCPUs (AMD EPYC, Intel Xeon).", "rev-vdW-DF2 relaxation (88 atoms): 488 s on 8 vCPUs (AMD EPYC).", "rev-vdW-DF2 single point (88 atoms): 128 s on 8 vCPUs (AMD EPYC).", "vdW-DF2 relaxation (88 atoms): 568 s on 8 vCPUs (AMD EPYC).", "vdW-DF2 single point (88 atoms): 132 s on 8 vCPUs (AMD EPYC)."]}